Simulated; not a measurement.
{"formula": "LiSrScBr6", "space_group": "P-31c", "property": "Bader charges", "method": {"name": "r²SCAN+rVV10, with Bader's analysis of the density", "program": "our DFT code", "known_error": "In our tests on over 100 crystals, our DFT code's and VASP's mean charges of an element differed by 0.01 e in the median, and by about 0.3 e at most, in perchlorates, where our DFT code's match a calculation with all the electrons."}, "notes": ["A Bader charge is not an oxidation state: in a salt it's usually smaller, and in an alloy it also counts how the atoms share the space.", "Our own script averages the atoms' charges, and gives any maximum of the density on a bond between two like atoms of a non-metal or metalloid to those atoms.", "The remaining notes are on the crystal's structure and ground state.", "The gap of a halide in r²SCAN+rVV10 is typically 25 to 35% too narrow, by our tests."], "structure": {"cell": {"a": 6.887, "c": 13.043}, "sites": [["Li", "2c", "1/3", "2/3", 0.25], ["Sr", "2b", 0, 0, 0], ["Sc", "2d", "2/3", "1/3", 0.25], ["Br", "12i", 0.0063, 0.365, 0.6335]], "relaxed_in": "r²SCAN+rVV10", "starting_structure": "a calculated one from the Alexandria database"}, "values": {"mean_charges_e": {"Li": 0.91, "Sr": 1.61, "Sc": 1.94, "Br": -0.74}, "mean_basin_volumes_Å3": {"Li": 3.8, "Sr": 19.8, "Sc": 10.4, "Br": 38.8}}, "ground_state": {"method": "r²SCAN+rVV10", "program": "our DFT code", "energy_above_hull_meV_per_atom": 32, "magnetic_order": "none"}, "run_times": {"this_property": ["Our DFT code, r²SCAN+rVV10 single point with Bader charges (18 atoms, 75 k-points): 55 s on 4 vCPUs (Intel Xeon)."]}}